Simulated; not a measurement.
{"formula": "Na3Mg2NpO6", "space_group": "C2/m", "property": "magnetic ground state among collinear orders", "method": {"name": "r²SCAN", "program": "dft", "known_error": "On compounds of Ce, Yb and the actinides in our tests, it told rightly whether a magnet has a net moment or is an antiferromagnet in 29 of 41, and gave moments to 30 of 43 that have no magnetic order."}, "notes": ["The moments are spins alone, and a site's is that within a sphere whose radius is about 0.4 of its atom's shortest bond.", "A label such as O1 counts that element's sites, in the structure's order.", "The values with spin–orbit coupling rest on a further run, with no atom moved and the spins started along c. All the others leave it out. A small change in an actinide's spin doesn't show that the coupling matters little.", "A partly filled 5f shell has several states in r²SCAN, and a calculation can end in one that is up to 0.1 eV per atom above the lowest, with another gap and another ranking of the magnetic orders.", "The moments on neptunium are the spins alone, without the orbital moment, which opposes the spin and is usually as large or larger. The real moments on neptunium, and their order, may be quite different, or they may vanish.", "r²SCAN puts the filled 5f levels of neptunium too high and the empty ones too low, so the real gap may be much wider than r²SCAN's, as it was by 1.5 to 2 eV in our tests of three dioxides."], "caution": "Some of these results are doubtful; see the notes after them.", "values": {"magnetic_order": "ferromagnetic", "kind_of_order_is_decided_in_this_method": false, "net_moment_μB_per_formula_unit": 2.0, "magnetisation_T": 0.16, "site_moments_μB": {"Np": 1.83, "O1": -0.04, "O2": -0.03}, "with_spin_orbit": {"sizes_of_spin_moments_μB": {"Np": 1.69}, "net_spin_moment_μB_per_formula_unit": 1.88}, "without_it_on_the_same_k_points": {"sizes_of_spin_moments_μB": {"Np": 1.83}, "net_spin_moment_μB_per_formula_unit": 2.0}, "list_of_orders": [{"order": "parallel spins", "energy_meV_per_magnetic_atom": 0}, {"order": "spins opposed in none of the Np–Np pairs at 5.49 Å, all at 5.71 Å and all at 6.57 Å", "energy_meV_per_magnetic_atom": 0.2}, {"order": "spins opposed in 2/3 of the Np–Np pairs at 5.49 Å, none at 5.71 Å and all at 6.57 Å", "energy_meV_per_magnetic_atom": 0.5}, {"order": "spins opposed in 2/3 of the Np–Np pairs at 5.49 Å, all at 5.71 Å and none at 6.57 Å", "energy_meV_per_magnetic_atom": 0.6}]}, "structure": {"cell": {"a": 5.493, "b": 9.504, "c": 5.706, "beta": 108.17}, "sites": [["Na", "2a", 0, 0, 0], ["Na", "4g", 0, 0.3247, 0], ["Mg", "4h", 0, 0.167, 0.5], ["Np", "2d", 0, 0.5, 0.5], ["O", "4i", 0.2352, 0, 0.7069], ["O", "8j", 0.2373, 0.3337, 0.7082]], "relaxed_in": "r²SCAN", "starting_structure": "a calculated one from the Alexandria database"}, "ground_state": {"method": "r²SCAN", "program": "dft", "energy_above_hull_meV_per_atom": 42}, "notes_on_the_results": {"notes": ["By their coarse meshes of k-points, the list's energies can be several meV off.", "The lowest orders that were compared lie within 1 meV per magnetic atom of each other, so in this method the crystal would order only below about 10 K, if at all, unless other pairs of spins couple more strongly.", "The magnetic order is undecided, since the lowest states are too close to rank with confidence. One of them has opposed spins and no net moment, and the values are for another.", "This is the lowest state found from seven collinear starts. The list's distances and energies, per Np, are from rougher runs with fewer k-points, on the structure relaxed from parallel spins. With the full k-points, and relaxed only where that promised a gain, the best other state lies 0.2 meV per Np higher. In the rougher runs, an opposed order at +0.6 meV per Np has a gap in r²SCAN that is 0.12 eV wider than parallel spins'. The list leaves out further states, from +0.6 up."]}}